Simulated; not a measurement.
{"series": "Core levels after adsorption of the compounds MCl3 on bare NiAl(110)", "what_changes": "the central atom M", "about": "These values are gathered from the members' own records, and the series may have further members that aren't given here. A pair of members is compared in the methods that have both. The methods disagree on it if two put it in opposite orders, each by more than any stated margin, and it's otherwise too close to tell if one is within that margin. Signs are counted likewise. A percentage is null where the mean size is within the margin. Agreement between methods doesn't show that they're right.", "quantities": [{"quantity": "shift of the named atom's line from the free molecule's, in eV", "methods_and_checks": ["Plane-wave PAW DFT in VASP 6.6.1, as the difference of total energies with and without a core hole, corrected on a surface for the hole's periodic images. Each functional takes the same structure, which r²SCAN+rVV10 in our DFT code relaxed, mostly from a learned potential's proposal. Each element's binding energies are tied to one measured line, so the functionals' agreement on their size shows little, and it's their changes between members that test them. The runs have a frozen core, and on our test molecules r²SCAN's 2p shifts of Al, Si, P and S were on average 6 to 7% larger than all-electron PySCF's, by up to 0.6 eV, and some metals' were off by as large a share or more. A small shift whose initial- and final-state parts nearly cancel can be off by a larger one. A member with unlike atoms of an element gives the sort that its note names. Unless the quantity names an element, that atom can be of another element from one member to the next, as the one that binds comes first. Outside metals each face has its own zero, its vacuum level, so a change of binding energy between faces includes that of their potentials, and spectra wouldn't show it as it stands. Members can differ in their site and coverage, and their own records have the known errors."], "members": [{"member": "BCl3", "note": "1s of B in BCl3, bonded to 3 Cl, and to Ni of the surface; counted from free BCl3's B bonded to 3 Cl; its sort is unchecked against measurements", "r²SCAN": -3.95, "RPBE": -3.86, "PBEsol": -3.69}, {"member": "AlCl3", "note": "2p3/2 of Al in AlCl3, bonded to 3 Cl, and to Ni of the surface; counted from free AlCl3's Al bonded to 3 Cl; its sort is unchecked against measurements", "r²SCAN": -3.87, "RPBE": -3.89, "PBEsol": -3.78}, {"member": "PCl3", "note": "2p3/2 of P in PCl3, bonded to 3 Cl, and to Ni of the surface; counted from free PCl3's P bonded to 3 Cl; its sort is unchecked against measurements", "r²SCAN": -2.86, "RPBE": -2.99, "PBEsol": -2.87}, {"member": "InCl3", "note": "3d5/2 of In in InCl3, bonded to 3 Cl, and to Ni of the surface; counted from free InCl3's In bonded to 3 Cl; its sort is unchecked against measurements", "r²SCAN": -4.0, "RPBE": -4.05, "PBEsol": -3.98}], "agreement": {"margin": 0.1, "all methods": {"on_each_member's_sign": {"agree": 4, "disagree": 0}, "on_each_pair's_order": {"agree": 4, "disagree": 0, "too_close_to_tell": 2}}, "RPBE against r²SCAN": {"on_each_member's_sign": {"agree": 4, "disagree": 0}, "on_each_pair's_order": {"agree": 4, "disagree": 0, "too_close_to_tell": 2}, "mean_difference": -0.0275, "mean_absolute_difference_as_percent_of_the_mean_size": 2.0, "mean_absolute_difference_in_changes_between_members_as_percent_of_their_mean_size": 19.7}, "PBEsol against r²SCAN": {"on_each_member's_sign": {"agree": 4, "disagree": 0}, "on_each_pair's_order": {"agree": 4, "disagree": 0, "too_close_to_tell": 2}, "mean_difference": 0.09, "mean_absolute_difference_as_percent_of_the_mean_size": 2.6, "mean_absolute_difference_in_changes_between_members_as_percent_of_their_mean_size": 25.1}}}, {"quantity": "Cl 2p3/2 binding energy from the Fermi level, in eV", "methods_and_checks": ["Plane-wave PAW DFT in VASP 6.6.1, as the difference of total energies with and without a core hole, corrected on a surface for the hole's periodic images. Each functional takes the same structure, which r²SCAN+rVV10 in our DFT code relaxed, mostly from a learned potential's proposal. Each element's binding energies are tied to one measured line, so the functionals' agreement on their size shows little, and it's their changes between members that test them. The runs have a frozen core, and on our test molecules r²SCAN's 2p shifts of Al, Si, P and S were on average 6 to 7% larger than all-electron PySCF's, by up to 0.6 eV, and some metals' were off by as large a share or more. A small shift whose initial- and final-state parts nearly cancel can be off by a larger one. A member with unlike atoms of an element gives the sort that its note names. Unless the quantity names an element, that atom can be of another element from one member to the next, as the one that binds comes first. Outside metals each face has its own zero, its vacuum level, so a change of binding energy between faces includes that of their potentials, and spectra wouldn't show it as it stands. Members can differ in their site and coverage, and their own records have the known errors."], "members": [{"member": "BCl3", "note": "2p3/2 of Cl in BCl3, bonded to B, and to Al of the surface; its sort is unchecked against measurements", "r²SCAN": 199.03, "RPBE": 199.08, "PBEsol": 199.1}, {"member": "AlCl3", "note": "2p3/2 of Cl in AlCl3, bonded to Al, and to Al of the surface; its sort is unchecked against measurements", "r²SCAN": 198.91, "RPBE": 198.92, "PBEsol": 198.94}, {"member": "PCl3", "note": "2p3/2 of Cl in PCl3, bonded to P; its sort is unchecked against measurements", "r²SCAN": 199.11, "RPBE": 199.06, "PBEsol": 199.09}, {"member": "GaCl3", "note": "2p3/2 of Cl in GaCl3, bonded to Ga, and to Al of the surface; its sort is unchecked against measurements", "r²SCAN": 198.48, "RPBE": 198.51, "PBEsol": 198.54}, {"member": "InCl3", "note": "2p3/2 of Cl in InCl3, bonded to In, and to Al of the surface; its sort is unchecked against measurements", "r²SCAN": 198.29, "RPBE": 198.32, "PBEsol": 198.34}], "agreement": {"margin": 0.1, "all methods": {"on_each_member's_sign": {"agree": 5, "disagree": 0}, "on_each_pair's_order": {"agree": 9, "disagree": 0, "too_close_to_tell": 1}}, "RPBE against r²SCAN": {"on_each_member's_sign": {"agree": 5, "disagree": 0}, "on_each_pair's_order": {"agree": 9, "disagree": 0, "too_close_to_tell": 1}, "mean_difference": 0.014, "mean_absolute_difference_as_percent_of_the_mean_size": 0.0, "mean_absolute_difference_in_changes_between_members_as_percent_of_their_mean_size": 10.0}, "PBEsol against r²SCAN": {"on_each_member's_sign": {"agree": 5, "disagree": 0}, "on_each_pair's_order": {"agree": 9, "disagree": 0, "too_close_to_tell": 1}, "mean_difference": 0.038, "mean_absolute_difference_as_percent_of_the_mean_size": 0.0, "mean_absolute_difference_in_changes_between_members_as_percent_of_their_mean_size": 9.6}}}, {"quantity": "shift from the substrate's own line, of a surface atom that the species has changed, in eV", "methods_and_checks": ["Plane-wave PAW DFT in VASP 6.6.1, as the difference of total energies with and without a core hole, corrected on a surface for the hole's periodic images. Each functional takes the same structure, which r²SCAN+rVV10 in our DFT code relaxed, mostly from a learned potential's proposal. Each element's binding energies are tied to one measured line, so the functionals' agreement on their size shows little, and it's their changes between members that test them. The runs have a frozen core, and on our test molecules r²SCAN's 2p shifts of Al, Si, P and S were on average 6 to 7% larger than all-electron PySCF's, by up to 0.6 eV, and some metals' were off by as large a share or more. A small shift whose initial- and final-state parts nearly cancel can be off by a larger one. A member with unlike atoms of an element gives the sort that its note names. Unless the quantity names an element, that atom can be of another element from one member to the next, as the one that binds comes first. Outside metals each face has its own zero, its vacuum level, so a change of binding energy between faces includes that of their potentials, and spectra wouldn't show it as it stands. Members can differ in their site and coverage, and their own records have the known errors."], "members": [{"member": "BCl3", "note": "2p3/2 of surface Ni bonded to 6 Al and 4 Ni, and to B of the species; its sort is unchecked against measurements", "r²SCAN": 0.38, "RPBE": 0.33, "PBEsol": 0.3}, {"member": "AlCl3", "note": "2p3/2 of surface Ni bonded to 6 Al and 4 Ni, and to Al of the species; its sort is unchecked against measurements", "r²SCAN": 0.37, "RPBE": 0.32, "PBEsol": 0.3}, {"member": "PCl3", "note": "2p3/2 of surface Ni bonded to 6 Al and 4 Ni, and to P of the species; its sort is unchecked against measurements", "r²SCAN": 0.48, "RPBE": 0.42, "PBEsol": 0.4}, {"member": "GaCl3", "note": "2p3/2 of surface Ni bonded to 6 Al and 4 Ni, and to Ga of the species; its sort is unchecked against measurements", "r²SCAN": 0.32, "RPBE": 0.27, "PBEsol": 0.25}, {"member": "InCl3", "note": "2p3/2 of surface Ni bonded to 6 Al and 4 Ni, and to In of the species; its sort is unchecked against measurements", "r²SCAN": 0.19, "RPBE": 0.15, "PBEsol": 0.14}], "agreement": {"margin": 0.1, "all methods": {"on_each_member's_sign": {"agree": 5, "disagree": 0}, "on_each_pair's_order": {"agree": 5, "disagree": 0, "too_close_to_tell": 5}}, "RPBE against r²SCAN": {"on_each_member's_sign": {"agree": 5, "disagree": 0}, "on_each_pair's_order": {"agree": 5, "disagree": 0, "too_close_to_tell": 5}, "mean_difference": -0.05, "mean_absolute_difference_as_percent_of_the_mean_size": 14.4, "mean_absolute_difference_in_changes_between_members_as_percent_of_their_mean_size": 6.2}, "PBEsol against r²SCAN": {"on_each_member's_sign": {"agree": 5, "disagree": 0}, "on_each_pair's_order": {"agree": 5, "disagree": 0, "too_close_to_tell": 5}, "mean_difference": -0.07, "mean_absolute_difference_as_percent_of_the_mean_size": 20.1, "mean_absolute_difference_in_changes_between_members_as_percent_of_their_mean_size": 10.9}}}]}